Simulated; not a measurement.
{"formula": "EuBiO2(NO3)", "space_group": "Cm", "property": "electric field gradients and quadrupole couplings", "method": {"name": "r²SCAN", "program": "dft", "known_error": "In our tests on 74 crystals, none a known magnet or with a U, 83 quadrupole couplings lay typically 10% from the measured ones, but small ones can be far off, and in four salts with nearly degenerate d orbitals Fe's Mössbauer splittings were mostly 1.6 to 3 times too large."}, "notes": ["The gradients are for atoms at rest. Vzz is the tensor's principal value of largest size. A coupling is the size of eQVzz/h, for the isotope's tabulated quadrupole moment Q (Stone, IAEA, INDC(NDS)-0833, 2021, and for Bi arXiv:2503.19488). A site's number counts its element's sites in the structure's order. The gradients are calculated with harder PAW data than usual, which can change the gradients at elements other than Bi by about a tenth.", "Spin–orbit coupling is left out, which can move the gradients at and beside Eu and Bi. In our tests it moved some heavy elements' by next to nothing, and Bi's in Bi₂Se₃ by over half.", "The gradients are those of the magnetic state, whose order, uneven filling of the orbitals or slight distortion can give a site a gradient or an asymmetry that the structure's symmetry forbids. Where it makes a site's atoms differ, the largest is given. An NQR line leaves out the hyperfine field of that order, which would split it.", "The remaining notes are on the crystal's structure and ground state.", "r²SCAN can make the volume of a compound of divalent Eu 5% too small.", "r²SCAN can choose the wrong magnetic order in a metal."], "caution": "Some of these results are doubtful; see the notes after them.", "structure": {"cell": {"a": 5.626, "b": 14.029, "c": 5.694, "beta": 90.39}, "sites": [["Eu", "4b", 0, 0.1544, 0], ["Bi", "4b", 0.0016, 0.3242, 0.4961], ["N", "2a", 0.485, 0, 0.0237], ["N", "2a", 0.9837, 0, 0.5203], ["O", "2a", 0.0587, 0, 0.7332], ["O", "2a", 0.2861, 0, 0.1293], ["O", "4b", 0.084, 0.421, 0.9756], ["O", "4b", 0.2494, 0.2478, 0.7329], ["O", "4b", 0.2482, 0.2481, 0.2597], ["O", "4b", 0.4456, 0.4214, 0.4191]], "relaxed_in": "r²SCAN", "starting_structure": "a guess, made by putting other elements into another crystal's structure, and relaxing or resizing it with learned potentials"}, "values": {"sites": {"Eu": {"Vzz_1e21_V_per_m2": null}, "Bi": {"Vzz_1e21_V_per_m2": -38.5, "asymmetry": 0.27, "Vzz_axis": "along b", "isotope": "209Bi", "quadrupole_coupling_size_MHz": 393, "highest_NQR_line_MHz": 65.0}, "N1": {"Vzz_1e21_V_per_m2": -5.2, "asymmetry": 0.07, "isotope": "14N", "quadrupole_coupling_size_MHz": 2.57, "highest_NQR_line_MHz": 1.97}, "N2": {"Vzz_1e21_V_per_m2": -4.61, "asymmetry": 0.02, "isotope": "14N", "quadrupole_coupling_size_MHz": 2.28, "highest_NQR_line_MHz": 1.72}, "O1": {"Vzz_1e21_V_per_m2": 21.9, "asymmetry": 0.56, "isotope": "17O", "quadrupole_coupling_size_MHz": 13.6, "highest_NQR_line_MHz": 3.86}, "O2": {"Vzz_1e21_V_per_m2": 22.0, "asymmetry": 0.58, "isotope": "17O", "quadrupole_coupling_size_MHz": 13.6, "highest_NQR_line_MHz": 3.86}, "O3": {"Vzz_1e21_V_per_m2": 21.8, "asymmetry": 0.67, "isotope": "17O", "quadrupole_coupling_size_MHz": 13.5, "highest_NQR_line_MHz": 3.78}, "O4": {"Vzz_1e21_V_per_m2": 5.06, "asymmetry": 0.87, "isotope": "17O", "quadrupole_coupling_size_MHz": 3.14, "highest_NQR_line_MHz": 0.847}, "O5": {"Vzz_1e21_V_per_m2": 5.39, "asymmetry": 0.93, "isotope": "17O", "quadrupole_coupling_size_MHz": 3.34, "highest_NQR_line_MHz": 0.893}, "O6": {"Vzz_1e21_V_per_m2": 21.6, "asymmetry": 0.7, "isotope": "17O", "quadrupole_coupling_size_MHz": 13.4, "highest_NQR_line_MHz": 3.71}}}, "ground_state": {"method": "r²SCAN", "program": "dft", "energy_above_hull_meV_per_atom": 34, "magnetic_order": "ferromagnetic", "kind_of_order_is_decided_in_this_method": false}, "notes_on_the_results": {"notes": ["In 10²¹ V/m², Vzz comes out as −4.18 (asymmetry 0.42) at Eu. That isn't given as a value, since the f shell isn't half full, and this calculation can't be relied on for which of its orbitals are filled.", "By Löwdin's projections, Bi's p orbital along the axis of Vzz holds 0.73 electrons, and the two across it 0.51 each on average. These counts move charge from anions to cations, so they compare only between sites with like neighbours, and to about 0.03 electron. In our tests such counts followed large changes of a gradient, but not always those of about 10%.", "At N1, N2, O1, O2, O3, O4, O5 and O6, a coarser mesh of k-points may change the gradient by up to a quarter, or by 0.04 × 10²¹ V/m² where it is small.", "Where the asymmetry is near 1, Vzz's sign and axis say little.", "The remaining notes are on the crystal's structure and ground state.", "The magnetic order is undecided, since the lowest states are too close to rank with confidence.", "r²SCAN puts europium's filled 4f states too high, which often closes a gap, and then makes its magnetic order unreliable. In that functional the crystal's electrons nearly fill whole bands, so the real one may well be a semiconductor."]}, "run_times": {"this_property": ["r²SCAN single point with electric field gradients, 2 runs (16 atoms, spin-polarised, 800 eV cutoff): 11 min (420 k-points) and 20 min (864 k-points) on 16 vCPUs (Intel Xeon).", "r²SCAN single point (16 atoms, 480 k-points, spin-polarised): 4.0 min on 16 vCPUs (Intel Xeon).", "Together these used 9.1 vCPU-hours."]}}